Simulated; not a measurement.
{"formula": "Na2SnH2F8", "space_group": "C2/m", "property": "relaxed structure and formation energy", "method": {"name": "r²SCAN", "program": "dft", "known_error": "On oxides and halides in our tests, it missed measured formation enthalpies by 0.07 eV per atom and volumes by 1% on average. Its competing phases and elements may have used any of our builds. Put on one zero, their energies agreed within 0.13 meV per atom in nine of ten, but about one magnetic run in fifty ended in another state."}, "notes": ["A learned potential took the relaxation's first steps, and DFT finished it. No distortion of lower symmetry was looked for, except any that an order of spins or orbitals brings, so the crystal may be unstable against one.", "The values with spin–orbit coupling rest on a further run, with no atom moved. All the others leave it out.", "The hull is built from a list of measured and predicted phases of these elements, in the same method. Most of those were relaxed by a learned potential and then loosely by DFT, which in a few left the potential's cell as it was.", "A label such as F1 counts that element's sites, in the structure's order.", "The formation energy is relative to bcc Na, grey Sn, H₂ molecules and F₂ molecules.", "Our list of phases has no other structure of this formula, so none was compared.", "The gap of a halide in r²SCAN is typically 25 to 35% too narrow, by our tests."], "structure": {"cell": {"a": 7.354, "b": 8.196, "c": 5.535, "beta": 114.39}, "sites": [["Na", "4g", 0, 0.2701, 0], ["Sn", "2c", 0, 0, 0.5], ["H", "4i", 0.3555, 0, 0.2736], ["F", "4i", 0.1513, 0, 0.2718], ["F", "4i", 0.4725, 0, 0.2369], ["F", "8j", 0.1664, 0.1704, 0.7393]], "relaxed_in": "r²SCAN", "before_relaxation": {"source": "a guess, made by putting other elements into another crystal's structure, and relaxing or resizing it with learned potentials", "space_group": "C2/m", "cell": {"a": 7.33, "b": 8.226, "c": 5.526, "beta": 114.11}, "sites": [["Na", "4g", 0, 0.2698, 0], ["Sn", "2c", 0, 0, 0.5], ["H", "4i", 0.3563, 0, 0.2736], ["F", "4i", 0.1502, 0, 0.2683], ["F", "4i", 0.4739, 0, 0.2371], ["F", "8j", 0.1669, 0.1702, 0.7386]]}}, "values": {"formation_energy_eV_per_atom": -2.551, "energy_above_hull_meV_per_atom": 0, "cohesive_energy_eV_per_atom": 3.87, "band_gap_eV": 6.32, "gap_is_direct": false, "least_direct_gap_eV": 6.37, "density_g_per_cm3": 3.48, "volume_Å3_per_atom": 11.69, "magnetic_order": "none", "formation_energy_with_spin_orbit_eV_per_atom": -2.549, "band_gap_with_spin_orbit_eV": 6.32, "least_direct_gap_with_spin_orbit_eV": 6.37, "dimensions_of_bonding": 3, "is_polar": false, "nearest_neighbours_Å": {"H–F": 0.96, "Sn–F": 1.97, "Na–F": 2.33}, "neighbours": {"Na": "8 F at 2.33 to 2.65 Å [NaF₈ square antiprism]", "Sn": "6 F (4 at 1.97 and 2 at 2.00 Å) [SnF₆ octahedron, angles 86 to 94°]", "H": "1 F at 0.96 Å, facing 1 F at 1.50 Å (F–H···F 169°)", "F1": "1 H at 1.50 Å (bonded to another atom), 1 Sn at 2.00 Å and 2 Na at 2.65 Å", "F2": "1 H at 0.96 Å and 2 Na at 2.35 Å (Na–F–Na 107°)", "F3": "1 Sn at 1.97 Å and 2 Na at 2.33 and 2.39 Å"}, "shortest_distances_of_other_pairs_Å": {"Na–Sn": 3.54, "Na–Na": 3.69}, "lowest_mixture_of_other_formulas": [{"formula": "Na2SnF6", "space_group": "P4_2/mnm", "share_of_atoms": 0.692, "formation_energy_eV_per_atom": -2.939, "structure_is_from": "the Materials Project"}, {"formula": "HF", "space_group": "Cmc2_1", "share_of_atoms": 0.308, "formation_energy_eV_per_atom": -1.647, "structure_is_from": "our own calculations"}], "energy_above_that_mixture_meV_per_atom": -9}, "notes_on_the_results": {"notes": ["Through its 8 F, Na shares edges with 4 Na and 2 Sn, and corners with 2 Sn. Through its 6 F, Sn shares edges with 4 Na, and corners with 4 Na.", "The relaxed crystal is itself among the listed phases, one built by analogy with a form of Na₂CrH₂F₈.", "No moments survive from a start with parallel spins.", "The band gap is indirect, from the zone-boundary point k = (0, 0, 0.5) to Γ. The least direct gap lies at Γ. Here k is in the reciprocal axes of the conventional cell."]}, "run_times": {"relaxation_and_ground_state": ["The learned potential PET-MAD, first guess at the structure, which DFT may not use (13 atoms): 15 s on 4 vCPUs (AMD EPYC).", "r²SCAN single point, 3 runs (13 atoms): from 4 s (40 k-points) to 11 s (294 k-points) on 4 vCPUs (AMD EPYC), summing to 22 s.", "r²SCAN relaxation (13 atoms, 60 k-points, 5 steps): 7 s on 4 vCPUs (AMD EPYC).", "r²SCAN single point with band energies (13 atoms, 60 k-points, bands at 125 k-points): 6 s on 16 vCPUs (AMD EPYC).", "r²SCAN single point with band energies (13 atoms, 60 k-points, bands at 10 k-points): 4 s on 4 vCPUs (AMD EPYC).", "r²SCAN+SOC single point with band energies (13 atoms, 40 k-points, bands at 12 k-points): 6 s on 16 vCPUs (Intel Xeon).", "Together these used 6.4 vCPU-minutes."]}}